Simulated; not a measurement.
{"formula": "Hf4GaSnC2", "space_group": "P-6m2", "property": "plasma frequency and Fermi velocity", "method": {"name": "r²SCAN", "program": "The DFT code and BoltzTraP2 26.3.1", "known_error": "In our tests on 28 metals, its plasma frequencies missed the measured ones by 13% in the median and were mostly too high, most of all in the magnets Fe and FeSn, at 1.7 and 2.6 times the measured."}, "notes": ["BoltzTraP2 interpolated the bands from 320 irreducible k-points. The sums over the Fermi surface are at 300 K, without spin–orbit coupling. The plasma frequency is Drude's, unscreened. All electrons are taken to have one mean free path λ, which isn't calculated. Correlations that make electrons heavier are left out."], "values": {"plasma_frequency_eV": 4.28, "rms_fermi_velocity_1e5_m_per_s": 6.96, "resistivity_times_mean_free_path_1e-16_ohm_m2": 18.9, "lowest_plasma_frequency_eV": 3.24, "highest_plasma_frequency_eV": 4.71, "resistivity_times_mean_free_path_along_best_axis_1e-16_ohm_m2": 16.2, "resistivity_times_mean_free_path_along_worst_axis_1e-16_ohm_m2": 28.3}, "structure": {"cell": {"a": 3.308, "c": 14.142}, "sites": [["Hf", "2g", 0, 0, 0.3309], ["Hf", "2h", "1/3", "2/3", 0.1566], ["Ga", "1a", 0, 0, 0], ["Sn", "1d", "1/3", "2/3", 0.5], ["C", "2i", "2/3", "1/3", 0.244]], "relaxed_in": "r²SCAN", "starting_structure": "a calculated one from the Open Quantum Materials Database"}, "ground_state": {"method": "r²SCAN", "program": "dft", "energy_above_hull_meV_per_atom": 17, "magnetic_order": "none"}, "notes_on_the_results": {"notes": ["The plasma frequency is 4.71 eV in the ab plane and 3.24 along c, with a root mean square of 4.28. On their own k-mesh, these sums have 0.24 states per eV and atom at the Fermi level.", "The resistivity times λ is 16.2 × 10⁻¹⁶ Ω m² in the ab plane and 28.3 along c, with a harmonic mean of 18.9."]}, "run_times": {"this_property": ["r²SCAN single point with band energies, 2 runs (8 atoms, 432 k-points): 20 s (bands at 72 k-points) and 24 s (bands at 132 k-points) on 4 vCPUs (AMD EPYC).", "r²SCAN single point with band energies, 3 runs (8 atoms, 432 k-points, bands at 320 k-points): 18 to 22 s each on 16 vCPUs (AMD EPYC), summing to 60 s.", "BoltzTraP2, band interpolation and Boltzmann transport, 3 runs (8 atoms, 6 bands): from 4 s (132 irreducible k-points) to 6 s (320 irreducible k-points) on 4 vCPUs (AMD EPYC), summing to 16 s.", "Together these used 20 vCPU-minutes."]}}